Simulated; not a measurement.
{"subject": "Diffusion of one Zr adatom on bare α-Al₂O₃(0001)", "series": ["Adatoms on bare α-Al₂O₃(0001), in which the adatom changes", "Zr adatoms on bare faces of compounds and semiconductors, in which the substrate changes"], "substrate": "The cell has Al₅₆O₈₄ and one adatom, in 12.58 × 12.58 Å at 120°, and is 22.3 Å high. The slab was cut from the bulk crystal, with 4 Al–O₃–Al layers, of which the lowest is held. Its back is bare. Its lattice constants are r²SCAN+rVV10's. The clean slab was relaxed in each semilocal method, also from one random shake, which found nothing lower by over 0.02 eV.", "method": {"r²SCAN+rVV10": "Plane-wave PAW in the DFT code, with a cutoff of 570 eV (the middle of a smooth one), 2 × 2 k-points centred on Γ, Gaussian smearing of 0.01 eV extrapolated to zero, and a dipole correction. Spin is collinear, with a free moment. Each site and saddle is converged to 0.03 eV/Å on DFT's own forces, and each saddle's DFT curvature along its path is negative or nearly zero, unless a doubt says otherwise. Forces had an SCF tolerance of 1e-6 eV an atom, which is looser than the default. Each energy had the default, and the program's search for lower electronic states.", "rev-vdW-DF2": "Converged in the same way in the same cell, with a cutoff of 510 eV. Its points began at r²SCAN+rVV10's, and it had no search of its own for other sites or paths.", "PBEsol": "Converged in the same way in the same cell, with a cutoff of 510 eV. Its points began at r²SCAN+rVV10's, and it had no search of its own for other sites or paths.", "HSE06+D3(BJ)": "Single points on r²SCAN+rVV10's structures, at 510 eV, with the search for lower electronic states. D3 has its published weights, under which its coefficients can jump along a path, so the barriers are HSE06's without it. Only each route's highest saddle was repeated.", "search": "The learned potential PET-MAD-S v1.6.0 and then PET-OMat-S v1.0.0, corrected to this case's 178 r²SCAN+rVV10 points, proposed the structures. From 11 unlike places it found 5 sites and traced 32 paths between sites. Exchange with the surface's atoms isn't covered. Every energy here is DFT's, but which sites a saddle joins, and the stability of each point in other directions, rest on that corrected potential. One more round let routes stop at minima beneath the surface that lie above the lowest site, and gave no clearly lower route on the corrected potential.", "left_out": "The energies have no zero-point or thermal part, and no spin–orbit coupling. The cell is neutral, and the surface has no defects but those named."}, "known_errors": ["Against 87 measured barriers on flat faces, mostly of metals, r²SCAN+rVV10's median error is 26% (0.08 eV), more often too high than too low, which misses our mark of 20%. Between cases that share an adatom or a substrate and differ by over 0.1 eV, it has the right order in 169 of 186 pairs, with a mean error of 47% of the mean difference. The measurements have errors too, and those of different laboratories sometimes differ severalfold. Only 9 of them aren't on metals (Ge(001), Si(001), TiO2(110), graphene), and there the median error is 31% (0.09 eV), or 26% in PBEsol.", "Against 26 measured adsorption energies of metal atoms, nearly all on metals, r²SCAN+rVV10's median error is 26% (0.53 eV; always guessing the measured median gives 15%), and it binds too strongly in 21. That misses our mark of 10%.", "A harder search from other starts, begun on another potential, was made for 19 random cases of this sort (4 slower ones, on the less symmetric faces above all, had not ended, and may do worse). It changed 1 of 18 barriers by over 0.03 eV (+0.12 eV), and 3 more had a value in only one of the searches. Rearranged structures are only met by chance, and it met one over 0.1 eV below the usual search's lowest in 4 of those cases. In one its lowest site was 0.1 eV (3%) lower.", "Thicker or wider slabs of this sort weren't tried with an adatom."], "meanings": "An adsorption energy is from the clean slab and the free atom, and is negative where the atom binds. A barrier for hopping is the highest saddle on the lowest route that was found from the adatom's lowest site to a copy of it, less that site's energy. A structure counts as rearranged, and not as a site, if an atom of the slab has left its place, or if the adatom lies over 2 Å below where it would touch the slab from above (by covalent radii).", "doubts": ["Some of these results are doubtful; see the notes after them."], "energies_eV": {"adsorption energy": {"r²SCAN+rVV10": -4.114, "rev-vdW-DF2": -4.542, "PBEsol": -4.715, "HSE06+D3(BJ)": -4.359}, "adsorption energy in the rearranged structure": {"r²SCAN+rVV10": -4.302}}, "not_found": ["The barrier for hopping in the easiest direction isn't given in r²SCAN+rVV10, rev-vdW-DF2, PBEsol and HSE06, as r²SCAN+rVV10's lowest route runs below the site from which it starts, by 0.39 eV on the corrected potential (though DFT converged no well as deep), so the atom may be trapped on the way. That route's top lies 1.07, 1.22, 1.38 and 1.15 eV above the site."], "agreement_between_methods": ["The adsorption energy spans 0.601 eV among these 4 methods, or 14% of their mean size.", "They agree on the sign of each energy that more than one of them gives."], "sites_and_saddles_in_r²SCAN+rVV10": {"lowest site": {"nearest_neighbours_A": "1 O at 2.11, 1 O at 2.15, 1 O at 2.22, 1 Al at 2.80, 1 Al at 2.86, 1 Al at 2.95", "height_over_the_clean_slab's_outermost_atom_A": 1.42, "most_displaced_atom_of_the_slab": "Al, by 0.67 Å", "adatom's_Bader_charge_e": 1.24, "adatom's_Hirshfeld_moment_muB": 0.33, "highest_filled_and_lowest_empty_level_at_the_sampled_k_points_from_the_vacuum_eV": {"r²SCAN+rVV10": [-3.87, -2.71], "HSE06+D3(BJ)": [-4.08, -2.41]}, "atoms_around_the_adatom_A": "Zr 0.00 0.00 0.00; O -0.25 1.31 -1.64; O -1.08 -1.07 -1.52; O 1.37 -0.59 -1.65; Al -1.81 1.96 -0.84; Al 2.68 0.43 -0.91; Al 0.04 -0.07 -2.95; O 2.43 2.00 -1.63; O -3.03 0.94 -1.59; Al -0.92 -2.76 -2.09; Al 0.93 2.46 -2.46; Al -2.68 -0.58 -2.38; O 0.67 -3.26 -1.60; Al 1.83 -2.18 -2.42; O -1.57 0.31 -3.75; O 0.35 -1.74 -3.71; O 1.19 1.04 -3.80"}, "saddle of the hop, whose barrier isn't given": {"energy_over_the_lowest_site_eV": 1.075, "nearest_neighbours_A": "1 O at 2.12, 1 O at 2.37, 1 O at 2.42, 1 Al at 2.86, 1 Al at 3.01, 1 Al at 3.10", "height_over_the_clean_slab's_outermost_atom_A": 1.51, "most_displaced_atom_of_the_slab": "Al, by 0.77 Å", "adatom's_Bader_charge_e": 1.01, "adatom's_Hirshfeld_moment_muB": 1.71, "cell's_moment_muB": 2.0, "highest_filled_and_lowest_empty_level_at_the_sampled_k_points_from_the_vacuum_eV": {"r²SCAN+rVV10": [-3.42, -2.57], "HSE06+D3(BJ)": [-3.56, -2.26]}, "adatom's_rough_share_of_the_motion_along_the_path": 0.28, "atoms_around_the_adatom_A": "Zr 0.00 0.00 0.00; O -1.04 0.35 -1.81; O 0.64 -1.59 -1.65; O 1.54 0.93 -1.63; Al -2.55 0.93 -0.90; Al 0.10 1.49 -2.61; Al 2.01 -0.65 -2.27; Al -0.81 -1.16 -2.90; O -1.90 -2.07 -1.65; O -0.26 2.96 -1.68; O 0.47 -0.05 -3.81; O 3.52 -1.24 -1.66; O -2.82 2.51 -1.68; O -3.79 -0.09 -1.66; Al 1.02 -3.22 -2.45"}, "other site 1": {"energy_over_the_lowest_site_eV": 0.76, "nearest_neighbours_A": "1 O at 2.16, 1 O at 2.21, 1 O at 2.29, 1 Al at 2.74, 1 Al at 2.81, 1 Al at 2.87", "height_over_the_clean_slab's_outermost_atom_A": 1.52, "most_displaced_atom_of_the_slab": "Al, by 0.62 Å", "adatom's_Bader_charge_e": 1.13, "adatom's_Hirshfeld_moment_muB": 0.4, "highest_filled_and_lowest_empty_level_at_the_sampled_k_points_from_the_vacuum_eV": {"r²SCAN+rVV10": [-3.87, -2.66]}, "atoms_around_the_adatom_A": "Zr 0.00 0.00 0.00; O 1.31 -0.41 -1.68; O -1.22 -0.95 -1.58; O -0.46 1.48 -1.69; Al -0.11 0.04 -2.73; Al 1.65 -2.07 -0.94; Al 0.79 2.57 -1.01; O 2.29 2.04 -1.73; O 0.41 -3.07 -1.68; Al -2.86 -0.54 -2.13; O -3.08 1.12 -1.70; Al 2.55 0.57 -2.82; Al -0.97 -2.58 -2.76; Al -1.94 2.11 -2.78; O 0.12 -1.42 -3.85; O 0.97 0.97 -3.89; O -1.59 0.49 -3.79"}, "rearranged structure": {"energy_over_the_lowest_site_eV": -0.188, "nearest_neighbours_A": "1 O at 1.93, 1 O at 1.95, 1 O at 2.12", "height_over_the_clean_slab's_outermost_atom_A": 0.87, "most_displaced_atom_of_the_slab": "Al, by 3.04 Å, with its neighbours 1 O at 1.93, 1 O at 1.95, 1 O at 2.01, 1 Al at 2.69, 1 Al at 2.78, 1 Zr at 2.94 Å", "adatom's_Bader_charge_e": 1.83, "adatom's_Hirshfeld_moment_muB": 1.08, "cell's_moment_muB": 2.0, "highest_filled_and_lowest_empty_level_at_the_sampled_k_points_from_the_vacuum_eV": {"r²SCAN+rVV10": [-3.66, -2.38]}, "atoms_around_the_adatom_A": "Zr 0.00 0.00 0.00; O -0.40 1.61 -0.98; O 1.50 -0.72 -1.01; O -1.48 -1.14 -1.01; Al -2.84 -0.70 0.33; O 2.16 1.91 -0.97; Al 2.58 0.41 -1.90; O 0.48 -3.07 -0.97; Al -1.90 1.96 -1.86; O -3.06 0.79 -1.00; Al 0.79 2.50 -2.18; Al -1.04 -2.69 -1.87; Al 1.67 -2.18 -2.16; O 1.20 0.91 -3.16; O 0.09 -1.73 -3.15; O -1.62 0.54 -3.18; Al -2.77 -0.65 -2.36; Al -0.08 -0.11 -4.01; O 0.57 3.98 -1.03"}}, "clean_surface": {"band_edges_on_a_Γ_centred_3x3_mesh_from_the_vacuum_eV": {"r²SCAN+rVV10": [-6.64, -1.28], "HSE06+D3(BJ)": [-7.36, -1.19]}, "the_same_at_the_k_points_of_the_adatom's_runs,_which_can_miss_the_edges": {"r²SCAN+rVV10": [-6.65, -1.28], "HSE06+D3(BJ)": [-7.36, -1.19]}}, "free_atom": {"moment_muB": {"r²SCAN+rVV10": 4.0, "rev-vdW-DF2": 2.0, "PBEsol": 4.0, "HSE06+D3(BJ)": 4.0}, "note": "Each is that method's lowest state, while the real atom has 2 unpaired electrons (by ASE's table)."}, "notes_on_the_results": {"doubts": ["The search in r²SCAN+rVV10 ended with a site or path that DFT hadn't converged and that might change a barrier.", "In r²SCAN+rVV10 the routes are those of an earlier round of the search. The last round's corrected potential lost one of them, or put its site or top at a point that DFT hadn't converged, within 0.1 eV.", "The search met a structure in which the atom has gone beneath the surface, or displaced or reacted with its atoms, and which is 0.19 eV lower in r²SCAN+rVV10. So any barriers are those of a metastable adatom, and the barrier to that structure, which wasn't calculated, may be lower.", "In r²SCAN+rVV10 a path between sites that is lower than the hop leads down into a rearranged structure, on the corrected potential. It wasn't counted as a hop, so the atom may well sink or react before it hops, and no rates are given.", "In r²SCAN+rVV10, rev-vdW-DF2, PBEsol and HSE06+D3(BJ) the spin differs between a site and its saddle. The barrier assumes that it changes freely, and a crossing of the two states elsewhere on the path could lie higher."]}, "run_times": ["r²SCAN+rVV10 relaxation of a clean slab (140 atoms): 122 s on 16 vCPUs (AMD EPYC).", "search for sites and paths on the learned potential PET-MAD-S v1.6.0 (141 atoms): 1,776 s on 16 vCPUs (AMD EPYC).", "r²SCAN+rVV10 single points that steer the search in the DFT code, 20 runs (141 atoms): 396 to 1,341 s each on 16 vCPUs (AMD EPYC, AMD EPYC 9755, Intel Xeon, Intel Xeon 6975P-C).", "search for sites and paths on the learned potential PET-OMat-S v1.0.0, corrected to the DFT points so far, 13 runs (141 atoms): 1,940 to 9,633 s each on 16 vCPUs (AMD EPYC, Intel Xeon).", "r²SCAN+rVV10 points that settle a minimum, and its search for lower states, in the DFT code, 2 runs (141 atoms): 956 to 4,061 s each on 16 vCPUs (AMD EPYC, Intel Xeon).", "r²SCAN+rVV10 points that settle a saddle, and its search for lower states, in the DFT code (141 atoms): 1,314 s on 16 vCPUs (AMD EPYC).", "r²SCAN+rVV10 single points that steer the search in the DFT code, 7 runs (141 atoms): 13 to 28 s each on one H100.", "r²SCAN+rVV10 points that settle a saddle, and its search for lower states, in the DFT code, 11 runs (141 atoms): 60 to 207 s each on one H100.", "r²SCAN+rVV10 points that settle a minimum, and its search for lower states, in the DFT code, 5 runs (141 atoms): 47 to 179 s each on one H100.", "r²SCAN+rVV10 single point of a clean slab, with the search for lower states, in the DFT code (140 atoms): 86 s on 16 vCPUs (AMD EPYC).", "r²SCAN+rVV10 states of a free atom in the DFT code (1 atoms): 752 s on 8 vCPUs (AMD EPYC).", "r²SCAN+rVV10 single point of a clean slab, for its band edges, in the DFT code (140 atoms): 7 s on one H200.", "rev-vdW-DF2 relaxation of a clean slab, 2 runs (140 atoms): 38 to 156 s each on 16 vCPUs (AMD EPYC).", "rev-vdW-DF2 single point of a clean slab, with the search for lower states, in the DFT code (140 atoms): 111 s on 16 vCPUs (AMD EPYC).", "rev-vdW-DF2 states of a free atom in the DFT code (1 atoms): 83 s on 8 vCPUs (AMD EPYC).", "rev-vdW-DF2 points that settle a minimum, and its search for lower states, in the DFT code, 2 runs (141 atoms): 56 to 101 s each on one H100.", "rev-vdW-DF2 points that settle a saddle, and its search for lower states, in the DFT code (141 atoms): 88 s on one H100.", "PBEsol relaxation of a clean slab, 2 runs (140 atoms): 20 to 128 s each on 16 vCPUs (AMD EPYC).", "PBEsol single point of a clean slab, with the search for lower states, in the DFT code (140 atoms): 84 s on 16 vCPUs (AMD EPYC).", "PBEsol states of a free atom in the DFT code (1 atoms): 55 s on 8 vCPUs (AMD EPYC).", "PBEsol points that settle a minimum, and its search for lower states, in the DFT code, 2 runs (141 atoms): 47 to 100 s each on one H100.", "PBEsol points that settle a saddle, and its search for lower states, in the DFT code (141 atoms): 196 s on one H100.", "HSE06+D3(BJ) single point of a clean slab, with the search for lower states, in the DFT code (140 atoms): 36 s on one H200.", "HSE06+D3(BJ) states of a free atom in the DFT code (1 atoms): 553 s on 8 vCPUs (Intel Xeon).", "HSE06+D3(BJ) single point of a clean slab, for its band edges, in the DFT code (140 atoms): 9 s on one H200.", "HSE06+D3(BJ) single points, with the search for lower states, in the DFT code (141 atoms): 116 s on one H100."]}